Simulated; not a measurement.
{"formula": "Cs2Hg3S4", "space_group": "Ibam", "property": "band gap", "method": {"name": "HSE06, without phonons or spin–orbit coupling, but for the values that name the coupling", "program": "dft", "known_error": "In our tests on 150 semiconductors to which it gave 1 to 4 eV, HSE06 missed the measured gap by 0.3 eV on average, and was up to about 1 eV too narrow in ionic ones."}, "notes": ["The change that spin–orbit coupling makes to the gap is from HSE06 made self-consistent with it.", "Coordinates of k are in the reciprocal axes of the conventional cell."], "values": {"band_gap_eV": 2.9, "gap_type": "direct", "valence_top_at": "Γ", "conduction_bottom_at": "Γ", "least_direct_gap_eV": 2.9, "band_gap_with_spin_orbit_eV": 2.89, "least_direct_gap_with_spin_orbit_eV": 2.89}, "measured": ["The measured optical gap is about 2.8 eV, at an unstated temperature, taken here to be of the form with space group Ibam (Islam et al., Chemistry of Materials, 2015).", "A measured optical gap includes the effect of vibrations, which usually narrow it, by as much as 1 eV in the widest gaps. The exciton's binding lowers it too, and only some calculations include that. It can lie above a calculated one where the gap is indirect or forbidden, or where it is read from a Tauc plot, which depends on the kind of transition that is assumed.", "Measured: band gap 2.81 eV (direct)."], "structure": {"cell": {"a": 6.252, "b": 11.627, "c": 14.379}, "sites": [["Cs", "8j", 0.2407, 0.3799, 0], ["Hg", "4a", 0, 0, 0.25], ["Hg", "8g", 0, 0.3431, 0.25], ["S", "16k", 0.2215, 0.1326, 0.1414]], "relaxed_in": "r²SCAN+rVV10", "starting_structure": "a measured one from the Crystallography Open Database"}, "ground_state": {"method": "r²SCAN+rVV10", "program": "dft", "energy_above_hull_meV_per_atom": 0, "band_gap_eV": 2.26, "band_gap_with_spin_orbit_eV": 2.25, "magnetic_order": "none"}, "notes_on_the_results": {"notes": ["The valence bands are as high at a point near k = (0.2, 0, 0), to within 0.01 eV."]}, "run_times": {"this_property": ["HSE06 single point with band energies (18 atoms, 24 k-points, bands at 3 k-points): 25 s on 32 vCPUs (AMD EPYC).", "HSE06 single point with band energies (18 atoms, 16 k-points, bands at 1 k-point): 36 s on 16 vCPUs (AMD EPYC).", "HSE06+SOC single point with band energies (18 atoms, 16 k-points, bands at 1 k-point): 2.7 min on 32 vCPUs (AMD EPYC).", "Together these used 1.8 vCPU-hours."]}}